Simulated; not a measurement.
{"material": "amorphous Hf₃₉Al₂₆Ba₂₁Y₁₄ oxide", "family": "amorphous high-κ oxides", "design": {"base": "Hf", "second": "Al", "second_percent": 26, "third": "Y", "third_percent": 14, "fourth": "Ba", "fourth_percent": 21, "nitrogen": 0}, "nominal_atomic_percent": {"Al": 10.04, "Ba": 8.11, "Hf": 15.06, "O": 61.39, "Y": 5.41}, "method": "One cell of this glass, which learned potentials quenched from the melt and DFT then relaxed. One cell's values scatter about the glass's. Springs kept the hot anions from pairing. So fast a quench leaves more disorder than a real glass has, and the composition may really crystallise or unmix. VASP then calculated the cells in r²SCAN+rVV10 at one k-point, without spin. A cell counts as relaxed if no force is over 0.15 eV/Å. A learned potential proposes how the ions follow a strain or a field, and directions in which it slides are pinned. That can leave one cell's modulus a fifth too high. The moduli are Voigt's averages, an upper bound. Neighbours are counted within 1.32 times the cation's usual distance to its three nearest anions, and their means are over the cations. The mean bond length averages each kind of bond's median. The formation energy is from the elements' crystals and molecules, whose runs had their own cutoff and k-meshes, with no correction. The electrons' responses are plain r²SCAN's. The spectrum is of independent electrons on a finer mesh, with the empty bands raised by HSE06's shift. Tauc's line is fitted where α is 30,000 to 200,000 per cm, and no gap is given where it ends well below the cells' lowest transitions. The index is at 633 nm, from ε∞ in a finite field, with that spectrum's dispersion.", "check_against_measurements": {"summary": "Against measurements on dense films and bulk glasses of oxides and oxynitrides, this method's mean error, and its root-mean-square error in a change, were: density 1% low and 5% (45 cases); Young's modulus 18% low and 21% (29 cases); index 1% high and 3% (34 cases); dielectric constant κ 3% low and 37% (76 cases); Tauc gap 13% low and 23% (31 cases, and 1 with no value). Over amorphous materials of all sorts, they were 1% high and 2% for 50 bond lengths, and 1% high and 13% for 53 coordination numbers. No formation energy or thermal conductivity was compared.", "properties": {"density": {"bar": "met", "least_change_taken_as_resolved": "12%"}, "Young's modulus": {"bar": "missed, with an error in a change of 21% (23% among films), against a bar of 11% and 64% for predicting no change", "least_change_taken_as_resolved": "26%"}, "refractive index": {"bar": "missed, with an error in a change of 4.1% among films, against a bar of 3.5% and 19% for predicting no change", "least_change_taken_as_resolved": "7%"}, "dielectric constant κ": {"bar": "missed, with an error in a change of 37% (45% among films), against a bar of 15% and 90% for predicting no change", "least_change_taken_as_resolved": "57%"}, "Tauc gap": {"bar": "missed, with an error in a change of 23%, against a bar of 9% and 39% for predicting no change", "least_change_taken_as_resolved": "26%"}, "mean bond length": {"bar": "missed, with an error in a change of 2.7% among films, against a bar of 2% and 22% for predicting no change", "least_change_taken_as_resolved": "4%"}, "mean coordination number": {"bar": "missed, with an error in a change of 13% (15% among films), against a bar of 10% and 69% for predicting no change", "least_change_taken_as_resolved": "17%"}}}, "atoms_in_the_cell": {"Al": 10, "Ba": 8, "Hf": 15, "O": 62, "Y": 6}, "density_g_per_cm3": 6.302, "youngs_modulus_gpa": 89.147, "mean_coordination": 5.795, "mean_bond_length_angstrom": 2.223, "formation_energy_ev_per_atom": -3.525, "static_dielectric_constant": 15.045, "refractive_index": 1.893, "tauc_gap_ev": 5.429, "bulk_modulus_gpa": 73.016, "shear_modulus_gpa": 34.379, "electronic_dielectric_constant": 3.493, "hse06_gap_between_levels_at_gamma_ev": 4.97, "failures": [], "structure_from_the_learned_potential": {"cubic_cell_side_angstrom": 11.413, "positions_angstrom": {"Al": [[8.388, 10.726, 1.46], [5.965, 2.475, 5.994], [7.591, 9.918, 3.86], [10.46, 1.937, 0.864], [8.218, 7.777, 2.154], [6.121, 9.168, 0.221], [3.766, 10.35, 0.329], [1.107, 8.38, 0.193], [8.075, 8.512, 7.781], [10.069, 9.35, 5.731]], "Ba": [[0.68, 10.144, 2.777], [4.632, 0.385, 3.347], [7.88, 2.386, 2.729], [2.786, 2.804, 7.163], [1.326, 11.146, 9.362], [5.412, 1.153, 9.782], [4.62, 8.03, 3.448], [0.928, 6.21, 5.155]], "Hf": [[9.057, 5.708, 8.047], [9.48, 1.213, 8.962], [2.435, 2.382, 0.436], [3.287, 5.038, 10.086], [9.837, 9.076, 10.516], [5.469, 4.201, 0.913], [5.6, 5.557, 7.236], [8.632, 6.714, 4.828], [4.424, 8.55, 9.006], [7.158, 11.273, 6.407], [7.499, 6.767, 10.809], [8.09, 3.661, 10.342], [1.168, 7.081, 8.671], [2.136, 5.95, 1.539], [3.77, 4.162, 4.049]], "O": [[5.123, 7.455, 7.551], [4.172, 3.298, 11.02], [3.142, 5.953, 3.312], [6.998, 9.864, 7.811], [5.493, 3.888, 2.817], [9.998, 2.413, 10.635], [4.894, 9.683, 1.486], [10.192, 7.813, 4.871], [4.489, 5.294, 5.65], [3.066, 7.124, 9.61], [7.336, 8.056, 3.931], [8.656, 7.65, 9.282], [2.781, 3.272, 2.344], [1.606, 7.864, 6.964], [1.732, 4.368, 11.41], [4.483, 2.529, 5.1], [7.689, 1.945, 9.342], [8.9, 6.239, 2.876], [1.908, 7.933, 1.807], [6.173, 10.382, 4.928], [0.689, 6.642, 0.045], [2.99, 9.973, 4.179], [8.746, 10.367, 5.14], [9.401, 5.181, 5.938], [9.009, 0.85, 7.032], [0.526, 5.31, 2.616], [4.975, 10.112, 10.444], [1.775, 2.208, 9.965], [4.537, 4.562, 8.57], [3.36, 9.922, 8.129], [5.988, 7.894, 10.264], [9.633, 5.047, 10.482], [9.266, 3.709, 8.287], [7.33, 1.761, 5.137], [1.918, 3.805, 4.904], [0.712, 1.673, 1.392], [5.765, 1.169, 7.163], [6.757, 2.72, 0.26], [7.808, 9.935, 11.39], [10.002, 10.901, 9.726], [10.111, 3.42, 1.769], [6.718, 7.726, 1.22], [3.478, 0.64, 0.628], [7.147, 11.209, 2.612], [1.8, 0.544, 6.674], [2.323, 9.6, 11.193], [7.753, 6.956, 6.842], [8.887, 9.391, 2.524], [0.14, 10.198, 5.394], [9.482, 0.635, 1.391], [9.679, 9.01, 7.355], [10.56, 2.373, 4.758], [11.066, 9.364, 0.607], [6.789, 3.964, 6.531], [7.243, 5.091, 0.434], [0.249, 8.534, 9.703], [4.052, 5.727, 0.519], [9.119, 7.475, 0.481], [11.196, 1.927, 8.113], [7.28, 5.292, 9.201], [1.8, 4.995, 8.706], [10.978, 5.984, 8.168]], "Y": [[10.3, 5.614, 1.128], [2.319, 9.908, 6.182], [0.581, 3.198, 3.195], [8.873, 3.039, 6.169], [11.172, 0.825, 6.133], [0.088, 3.804, 9.484]]}}, "structure_relaxed_by_dft": {"cubic_cell_side_angstrom": 11.365, "positions_angstrom": {"Al": [[8.382, 10.66, 1.441], [5.917, 2.443, 5.964], [7.556, 9.864, 3.832], [10.426, 1.927, 0.847], [8.217, 7.725, 2.144], [6.104, 9.122, 0.208], [3.754, 10.295, 0.325], [1.074, 8.378, 0.181], [7.977, 8.454, 7.753], [10.0, 9.301, 5.725]], "Ba": [[0.623, 10.224, 2.719], [4.616, 0.417, 3.3], [7.874, 2.352, 2.729], [2.746, 2.806, 7.148], [1.337, 11.118, 9.31], [5.318, 1.187, 9.734], [4.608, 8.029, 3.473], [0.923, 6.216, 5.123]], "Hf": [[9.035, 5.661, 8.03], [9.435, 1.242, 8.913], [2.44, 2.379, 0.456], [3.295, 5.04, 10.065], [9.786, 9.06, 10.414], [5.466, 4.206, 0.953], [5.609, 5.498, 7.256], [8.562, 6.632, 4.809], [4.485, 8.554, 8.905], [7.097, 11.189, 6.386], [7.488, 6.734, 10.77], [8.037, 3.635, 10.308], [1.202, 7.058, 8.66], [2.139, 5.977, 1.536], [3.746, 4.136, 4.061]], "O": [[5.148, 7.409, 7.47], [4.164, 3.303, 11.028], [3.129, 5.937, 3.319], [6.848, 9.772, 7.806], [5.503, 3.908, 2.862], [9.964, 2.432, 10.588], [4.879, 9.619, 1.475], [10.105, 7.748, 4.914], [4.444, 5.212, 5.698], [3.128, 7.111, 9.534], [7.308, 8.002, 3.905], [8.617, 7.602, 9.23], [2.796, 3.184, 2.38], [1.631, 7.841, 6.944], [1.728, 4.357, 0.047], [4.429, 2.48, 5.084], [7.629, 1.911, 9.342], [8.887, 6.182, 2.855], [1.81, 7.935, 1.824], [6.123, 10.297, 4.893], [0.756, 6.631, 11.31], [2.953, 9.98, 4.114], [8.694, 10.333, 5.115], [9.372, 5.119, 5.919], [8.94, 0.829, 7.005], [0.535, 5.296, 2.586], [4.971, 10.083, 10.395], [1.799, 2.222, 9.915], [4.54, 4.489, 8.583], [3.384, 9.931, 8.072], [5.974, 7.855, 10.205], [9.564, 5.075, 10.38], [9.201, 3.652, 8.275], [7.266, 1.703, 5.108], [1.878, 3.797, 4.894], [0.715, 1.644, 1.386], [5.73, 1.151, 7.148], [6.718, 2.693, 0.308], [7.804, 9.872, 11.321], [9.987, 10.904, 9.689], [10.068, 3.414, 1.732], [6.717, 7.685, 1.206], [3.476, 0.635, 0.626], [7.128, 11.146, 2.579], [1.772, 0.542, 6.642], [2.302, 9.574, 11.147], [7.724, 6.897, 6.812], [8.878, 9.34, 2.523], [0.131, 10.124, 5.375], [9.473, 0.619, 1.39], [9.556, 9.057, 7.359], [10.476, 2.321, 4.689], [10.984, 9.357, 0.576], [6.763, 3.927, 6.483], [7.24, 5.055, 0.443], [0.256, 8.534, 9.631], [4.056, 5.738, 0.552], [9.115, 7.437, 0.479], [11.146, 1.955, 8.039], [7.214, 5.257, 9.146], [1.818, 4.98, 8.686], [10.957, 5.958, 8.127]], "Y": [[10.281, 5.585, 1.091], [2.32, 9.881, 6.133], [0.57, 3.187, 3.186], [8.823, 2.999, 6.137], [11.105, 0.801, 6.093], [0.094, 3.809, 9.431]]}}, "run_times": ["melt and quench on the learned potential PET-MAD-S 1.6 (with VASP's single points, to correct its pressure), 6 runs (96 to 101 atoms): 6,519 to 8,023 s each on 4 vCPUs (AMD EPYC).", "r²SCAN+rVV10 relaxation in VASP, 6 runs (96 to 101 atoms): 457 to 1,243 s each on 16 vCPUs (AMD EPYC, Intel Xeon).", "r²SCAN response to a field in VASP, 4 runs (96 to 101 atoms): 1,856 to 2,428 s each on 16 vCPUs (AMD EPYC).", "r²SCAN+rVV10 force constants in VASP, 4 runs (96 to 101 atoms): 488 to 931 s each on 16 vCPUs (AMD EPYC, Intel Xeon).", "r²SCAN+rVV10 elastic constants in VASP, 6 runs (96 to 101 atoms): 874 to 1,588 s each on 16 vCPUs (AMD EPYC).", "HSE06 levels in VASP, 4 runs (96 to 101 atoms): 303 to 387 s each on 16 vCPUs (AMD EPYC).", "r²SCAN optical spectrum in VASP, 4 runs (96 to 101 atoms): 730 to 919 s each on 16 vCPUs (AMD EPYC, Intel Xeon)."]}